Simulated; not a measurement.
{"layers_of": "NH", "formula": "HN", "series": "Only the coverage changes.", "face": "RhAl(110)", "about": "Part of a network of reactions for the thermal atomic layer deposition of RhAl on itself. The slab was cut from the crystal at rev-vdW-DF2's lattice (a = 2.990 Å), and is 6.4 Å thick, with its lowest 50% of atoms held and Al and Rh outermost. In rev-vdW-DF2 it had the lowest surface energy of 8 endings of 5 low-index faces that aren't polar, each in its smallest cell, at chemical potentials midway between those of the film's equilibria with its two neighbouring solids. In rev-vdW-DF2's tests of this slab with Cl, CO and an adatom, a finer k-mesh than the energies' moved an energy of adsorption by up to 0.04 eV (2.3%), a wider cell (where the site was the same) by 0.009 eV (0.5%), and more held layers by 0.06 eV (3.7%), where the percentages are of those energies' mean size.", "method": "Plane-wave PAW DFT in our DFT code. rev-vdW-DF2 made the structures and vibrations, from starts that learned potentials proposed, and r²SCAN+rVV10, optB88-vdW and RPBE are single points on those structures. optB88-vdW is close kin to rev-vdW-DF2, so their agreement shows little. RPBE has no dispersion, so it binds large fragments too weakly, to the slab and to each other. A star marks what is adsorbed. Energies are electronic, with no zero-point energy unless they say so. PET-MAD ran with D3 dispersion. The slab is Al32Rh32, with its lowest 32 atoms held, in a cell of 1.01 nm² by 22.5 Å, with a dipole correction. Its k-mesh is 2×2 shifted for structures and 3×3 for energies, which are extrapolated from a Gaussian smearing of 0.2 eV. Each energy had a search for lower electronic states. rev-vdW-DF2's also tested for a magnet, and the other methods have spin only where it found one. Each layer is the lowest that was found with every copy whole and touching the slab, and with no atom of the slab over about 1.8 Å from its site. It has to repeat with the cell, so an order that doesn't fit is missed. Copies may not come within bonding distance, of about 1.25 single bonds, except by metal, Si or B atoms, or as bare P. Nothing here tests a layer against breaking up, or against a compound of the film.", "known_errors": ["Against 9 binding energies of H, O and small molecules on Ru, Rh and Ir, derived from measurements, the mean absolute error was 0.33 eV (29% of the mean size) in rev-vdW-DF2, 0.49 (43%) in r²SCAN+rVV10, 0.33 (29%) in optB88-vdW and 0.29 (25%) in RPBE. In rev-vdW-DF2, all of them were too strong. RPBE's error is mostly that of NH₃ and two alkanes, which it binds too weakly or not at all. In rev-vdW-DF2, 7 differences between them of over 0.2 eV (0.61 on average) were 25% off, and 100% had the right sign. So rev-vdW-DF2 missed our pass mark (0.2 eV and 25%, with differences under 50% off and 85% right in sign). Trends between faces are barely tested. No measured case had a halogen, a precursor or a large ligand, or was on Mo or a compound.", "Against the 7 densest layers seen in vacuum on Ru and Rh, the mean absolute error was 0.10 of a layer (17% of the mean size) in rev-vdW-DF2, 0.14 (23%) in r²SCAN+rVV10, 0.10 (17%) in optB88-vdW and 0.08 (14%) in RPBE. Ours end where one more molecule binds by under 30 kT, partly at assumed temperatures, and Cl's and Br's were 56% and 31% too dense in rev-vdW-DF2, though slow sticking may limit the measured ones. Against 2 measured falls of binding with coverage on Ru, the mean absolute error was 0.18 eV (41% of the mean size) in rev-vdW-DF2, 0.15 (34%) in r²SCAN+rVV10, 0.18 (40%) in optB88-vdW and 0.07 (16%) in RPBE. So rev-vdW-DF2 met our pass mark (20% in the layers, and 0.2 eV and 50% in the falls). No measured case was of a large ligand, or on Mo or a compound.", "For 42 random fragments and faces, a search twice as long from another seed differed by 0.010 eV a copy on average over 216 counts (4% of their mean change with coverage), and 0.24 at worst, where no atom of the slab had moved by over 0.8 Å. Where one had, it was 0.037 eV a copy on average over 69 counts (11% of their mean change with coverage), and 0.23 at worst.", "In 54 random cases with no spin in the narrower cells, VASP's r²SCAN+rVV10 gave the changes in a copy's mean energy with coverage within 0.011 eV of this program's on average (2.4% of their mean size), and 0.05 eV at worst."], "search": "At each count the learned potential PET-MAD began 80 to 96 relaxations, of ordered and random arrangements and of changes to the lowest. Another learned potential also ranked the lowest, with short anneals. DFT relaxed up to 4 of each count, and a lower one may exist.", "reaction": "NH3(g) → NH* + H2(g)", "how_to_read": "A further copy's energy is the mean for those added since the row before. Structures have z from the clean slab's highest atom. Distances between copies leave out H. Only the last listed copy vibrates, with everything else still, and it needn't be a typical one.", "clean_face_in_rev-vdW-DF2": {"sides_Å": [[10.36, 0.0], [-3.45, 9.76]], "repeats_of_its_smallest_cell": 8, "work_function_eV": 5.05, "highest_atoms_Å": "Al 6.90 6.10 -2.19; Al 1.73 6.10 -2.19; Al 5.18 3.66 -2.19; Al 8.63 1.22 -2.19; Al 0.00 3.66 -2.19; Al 3.45 1.22 -2.19; Al 3.45 8.54 -2.19; Al -1.73 8.54 -2.19; Rh 4.32 6.10 -2.25; Rh -0.86 6.10 -2.25; Rh 2.59 3.66 -2.25; Rh 6.04 1.22 -2.25; Rh 7.77 3.66 -2.25; Rh 0.86 1.22 -2.25; Rh 0.86 8.54 -2.25; Rh 6.04 8.54 -2.25; Al 5.18 7.32 0.00; Al 0.00 7.32 0.00; Al 3.45 4.88 0.00; Al 6.91 2.44 0.00; Al -1.72 4.88 0.00; Al 1.73 2.44 0.00; Al 5.18 0.00 0.00; Al 0.00 0.00 0.00; Rh 6.04 4.88 -0.18; Rh 0.87 4.88 -0.19; Rh 4.32 2.44 -0.19; Rh 7.77 0.00 -0.19; Rh -0.86 2.44 -0.18; Rh 2.59 0.00 -0.19; Rh 2.59 7.32 -0.19; Rh -2.59 7.32 -0.19"}, "layers": [{"copies": 1, "per_nm²": 1.0, "each_further_copy_eV": {"rev-vdW-DF2": -0.24, "r²SCAN+rVV10": -0.29, "optB88-vdW": -0.34, "RPBE": 0.25, "range": "0.59 eV, 211% of their mean size (0.10 eV without RPBE)", "signs": "differ, but only by RPBE's"}, "in_rev-vdW-DF2": {"copies_by_their_bonds": {"N to 2 Al and 1 Rh": 1}, "bonds_to_the_slab_Å": {"N–Al": "1.89", "N–Rh": "2.36"}, "mean_bader_charge_e": -1.31, "work_function_eV": 4.72, "largest_move_of_a_slab_atom_Å": 0.09, "the_last_copy's_wavenumbers_cm-1": "107 484 511 712 839 3384", "structure_Å": "N 4.17 6.21 1.06; H 4.11 6.25 2.08"}}, {"copies": 4, "per_nm²": 4.0, "each_further_copy_eV": {"rev-vdW-DF2": -0.24, "r²SCAN+rVV10": -0.28, "optB88-vdW": -0.34, "RPBE": 0.27, "range": "0.61 eV, 216% of their mean size (0.10 eV without RPBE)", "signs": "differ, but only by RPBE's"}, "mean_of_all_copies_eV": {"rev-vdW-DF2": -0.24, "r²SCAN+rVV10": -0.28, "optB88-vdW": -0.34, "RPBE": 0.26}, "in_rev-vdW-DF2": {"copies_by_their_bonds": {"N to 2 Al and 1 Rh": 4}, "bonds_to_the_slab_Å": {"N–Al": "1.87 to 1.89", "N–Rh": "2.23 to 2.33"}, "to_the_nearest_other_copy_Å": "3.17 to 4.23", "mean_bader_charge_e": -1.33, "work_function_eV": 4.04, "largest_move_of_a_slab_atom_Å": 0.15, "the_last_copy's_wavenumbers_cm-1": "238 493 531 692 797 3399", "structure_Å": "N 2.43 3.77 1.09; H 2.33 3.85 2.11; N 8.09 3.30 1.15; H 8.23 3.16 2.16; N -1.02 6.22 1.04; H -1.07 6.25 2.06; N 1.31 8.36 1.15; H 1.49 8.27 2.16"}}, {"copies": 6, "per_nm²": 5.9, "each_further_copy_eV": {"rev-vdW-DF2": -0.12, "r²SCAN+rVV10": -0.21, "optB88-vdW": -0.21, "RPBE": 0.4, "range": "0.61 eV, 260% of their mean size (0.09 eV without RPBE)", "signs": "differ, but only by RPBE's"}, "mean_of_all_copies_eV": {"rev-vdW-DF2": -0.2, "r²SCAN+rVV10": -0.26, "optB88-vdW": -0.29, "RPBE": 0.31}, "in_rev-vdW-DF2": {"copies_by_their_bonds": {"N to 2 Al and 1 Rh": 4, "N to 2 Al and 2 Rh": 2}, "bonds_to_the_slab_Å": {"N–Al": "1.86 to 1.88", "N–Rh": "2.28 to 2.39"}, "to_the_nearest_other_copy_Å": "3.13", "mean_bader_charge_e": -1.33, "work_function_eV": 3.66, "largest_move_of_a_slab_atom_Å": 0.14, "the_last_copy_is_bonded": "N to 2 Al and 1 Rh", "the_last_copy's_wavenumbers_cm-1": "182 504 548 682 786 3399", "structure_Å": "N 0.86 8.54 0.98; H 0.86 8.54 2.01; N 2.59 3.66 0.98; H 2.59 3.66 2.01; N 1.10 0.92 1.15; H 1.25 0.80 2.16; N -0.64 5.81 1.15; H -0.49 5.70 2.16; N 4.09 6.40 1.15; H 3.93 6.51 2.16; N 5.81 1.52 1.15; H 5.65 1.63 2.16"}}, {"copies": 8, "per_nm²": 7.9, "each_further_copy_eV": {"rev-vdW-DF2": 0.2, "r²SCAN+rVV10": 0.16, "optB88-vdW": 0.12, "RPBE": 0.78, "range": "0.66 eV, 210% of their mean size (0.08 eV without RPBE)", "signs": "agree"}, "mean_of_all_copies_eV": {"rev-vdW-DF2": -0.1, "r²SCAN+rVV10": -0.16, "optB88-vdW": -0.19, "RPBE": 0.43}, "in_rev-vdW-DF2": {"copies_by_their_bonds": {"N to 2 Al and 1 Rh": 7, "N to 2 Al and 2 Rh": 1}, "bonds_to_the_slab_Å": {"N–Al": "1.86 to 1.87", "N–Rh": "2.17 to 2.43"}, "to_the_nearest_other_copy_Å": "3.07 to 3.11", "mean_bader_charge_e": -1.32, "work_function_eV": 3.35, "largest_move_of_a_slab_atom_Å": 0.14, "the_last_copy_is_bonded": "N to 2 Al and 2 Rh", "the_last_copy's_wavenumbers_cm-1": "207 485 600 744 800 3369", "structure_Å": "N 4.69 5.79 1.14; H 4.89 5.67 2.14; N 1.28 0.97 1.14; H 1.46 0.83 2.13; N 5.69 1.47 1.10; H 5.50 1.60 2.10; N -1.32 6.43 1.15; H -1.52 6.57 2.15; N 7.93 3.56 1.00; H 7.99 3.50 2.02; N 1.03 8.41 1.01; H 1.11 8.37 2.03; N 2.20 3.94 1.12; H 2.01 4.07 2.12; N 5.97 8.60 0.95; H 5.95 8.61 1.97"}}, {"copies": 9, "per_nm²": 8.9, "mean_of_all_copies_eV": {"rev-vdW-DF2": -0.04, "r²SCAN+rVV10": -0.08, "optB88-vdW": -0.17, "RPBE": 0.47}, "in_rev-vdW-DF2": {"copies_by_their_bonds": {"N to 2 Al and 1 Rh": 6, "N to 2 Al and 2 Rh": 3}, "bonds_to_the_slab_Å": {"N–Al": "1.83 to 1.93", "N–Rh": "2.12 to 2.46"}, "to_the_nearest_other_copy_Å": "2.96 to 3.08", "mean_bader_charge_e": -1.34, "work_function_eV": 3.4, "largest_move_of_a_slab_atom_Å": 1.47, "the_last_copy_is_bonded": "N to 2 Al and 2 Rh", "the_last_copy's_wavenumbers_cm-1": "156 484 607 726 816 3365", "structure_Å": "N 1.03 1.19 0.98; H 1.03 1.15 2.01; N -1.02 6.10 1.00; H -1.02 6.17 2.02; N 5.52 4.41 1.97; H 5.96 5.18 2.49; N 5.60 1.46 1.28; H 5.00 1.30 2.10; N 8.39 3.19 1.36; H 8.95 3.15 2.22; N 0.86 8.58 0.94; H 0.87 8.54 1.96; N 2.24 3.97 1.23; H 1.81 3.84 2.15; N 3.69 6.70 1.37; H 3.46 7.24 2.21; N 6.02 8.55 0.96; H 6.01 8.63 1.98"}}, {"copies": 10, "per_nm²": 9.9, "mean_of_all_copies_eV": {"rev-vdW-DF2": 0.01, "r²SCAN+rVV10": -0.03, "optB88-vdW": -0.1, "RPBE": 0.54}, "in_rev-vdW-DF2": {"copies_by_their_bonds": {"N to 2 Al and 1 Rh": 5, "N to 2 Al and 2 Rh": 3, "N to 1 Al and 2 Rh": 2}, "bonds_to_the_slab_Å": {"N–Al": "1.82 to 1.90", "N–Rh": "2.06 to 2.39"}, "to_the_nearest_other_copy_Å": "2.86 to 3.09", "mean_bader_charge_e": -1.27, "work_function_eV": 3.34, "largest_move_of_a_slab_atom_Å": 1.3, "the_last_copy_is_bonded": "N to 2 Al and 2 Rh", "the_last_copy's_wavenumbers_cm-1": "160 484 614 754 815 3338", "structure_Å": "N 0.87 8.54 0.83; H 0.85 8.55 1.86; N 5.14 1.51 1.49; H 4.38 1.47 2.17; N -1.44 6.86 1.49; H -1.65 7.58 2.17; N 7.96 1.72 1.03; H 8.35 1.42 1.93; N -0.70 4.13 1.03; H -0.28 3.87 1.93; N 1.40 0.84 1.19; H 1.62 0.69 2.18; N 2.57 3.65 0.99; H 2.59 3.62 2.02; N 3.79 6.47 1.20; H 3.52 6.67 2.17; N 6.71 4.41 1.91; H 5.99 4.92 2.43; N 6.05 8.56 0.99; H 6.08 8.55 2.02"}}, {"copies": 12, "per_nm²": 11.9, "mean_of_all_copies_eV": {"rev-vdW-DF2": 0.2, "r²SCAN+rVV10": 0.17, "optB88-vdW": 0.1, "RPBE": 0.76}, "in_rev-vdW-DF2": {"copies_by_their_bonds": {"N to 2 Al and 1 Rh": 6, "N to 2 Al and 2 Rh": 3, "N to 1 Al and 2 Rh": 3}, "bonds_to_the_slab_Å": {"N–Al": "1.80 to 2.22", "N–Rh": "2.02 to 2.43"}, "to_the_nearest_other_copy_Å": "2.72 to 2.99", "mean_bader_charge_e": -1.22, "work_function_eV": 3.13, "largest_move_of_a_slab_atom_Å": 1.22, "the_last_copy_is_bonded": "N to 2 Al and 1 Rh", "the_last_copy's_wavenumbers_cm-1": "324 531 621 696 775 3453", "structure_Å": "N -0.24 3.83 0.64; H -0.12 3.74 1.66; N 1.28 6.65 1.10; H 1.66 6.42 2.02; N 2.78 9.02 1.05; H 3.14 8.77 1.98; N 7.97 1.46 1.10; H 8.31 1.18 2.02; N 2.69 3.64 0.94; H 2.75 3.66 1.97; N 4.69 5.85 1.14; H 4.92 5.65 2.12; N 6.40 8.27 1.14; H 6.67 8.13 2.12; N 0.92 1.13 0.94; H 0.92 1.06 1.97; N 7.21 4.22 1.40; H 6.87 4.78 2.18; N -1.58 6.44 1.40; H -2.22 6.58 2.18; N -0.15 9.19 1.78; H -0.83 9.57 2.43; N 5.10 1.96 1.78; H 4.51 2.47 2.43"}}, {"copies": 13, "per_nm²": 12.9, "mean_of_all_copies_eV": {"rev-vdW-DF2": 0.33, "r²SCAN+rVV10": 0.32, "optB88-vdW": 0.23, "RPBE": 0.9}, "in_rev-vdW-DF2": {"copies_by_their_bonds": {"N to 2 Al and 1 Rh": 8, "N to 1 Al and 2 Rh": 4, "N to 2 Al and 2 Rh": 1}, "bonds_to_the_slab_Å": {"N–Al": "1.79 to 1.95", "N–Rh": "2.00 to 2.36"}, "to_the_nearest_other_copy_Å": "2.64 to 2.95", "mean_bader_charge_e": -1.2, "work_function_eV": 3.38, "largest_move_of_a_slab_atom_Å": 1.39, "the_last_copy_is_bonded": "N to 2 Al and 1 Rh", "the_last_copy's_wavenumbers_cm-1": "370 476 673 739 835 3428", "structure_Å": "N 0.16 1.41 1.61; H -0.53 1.37 2.37; N 2.83 8.99 1.09; H 3.29 8.66 1.95; N 7.78 1.54 1.00; H 8.08 1.25 1.94; N 7.05 4.34 1.46; H 6.68 4.91 2.21; N -0.16 9.21 1.93; H -0.89 9.66 2.48; N 2.56 1.85 0.62; H 2.83 1.66 1.59; N -0.49 4.01 0.77; H -0.62 4.10 1.80; N 1.14 6.80 1.00; H 1.52 6.62 1.94; N 5.07 1.96 1.93; H 4.40 2.51 2.48; N 2.18 4.27 1.61; H 1.99 4.92 2.37; N 4.49 5.98 0.99; H 4.71 5.95 2.00; N 6.22 8.42 0.99; H 6.32 8.22 2.00; N -1.74 6.55 1.46; H -2.40 6.71 2.21"}}, {"copies": 14, "per_nm²": 13.8, "mean_of_all_copies_eV": {"rev-vdW-DF2": 0.45, "r²SCAN+rVV10": 0.45, "optB88-vdW": 0.33, "RPBE": 0.99}, "in_rev-vdW-DF2": {"copies_by_their_bonds": {"N to 2 Al and 1 Rh": 5, "N to 1 Al and 2 Rh": 4, "N to 2 Al and 2 Rh": 3, "N to 2 Al": 2}, "bonds_to_the_slab_Å": {"N–Al": "1.82 to 2.42", "N–Rh": "2.00 to 2.45"}, "to_the_nearest_other_copy_Å": "2.69 to 2.93", "mean_bader_charge_e": -1.19, "work_function_eV": 3.89, "largest_move_of_a_slab_atom_Å": 1.61, "the_last_copy_is_bonded": "N to 2 Al and 1 Rh", "the_last_copy's_wavenumbers_cm-1": "368 449 674 744 915 3399", "structure_Å": "N -1.64 6.55 1.29; H -2.15 6.76 2.16; N -0.34 4.00 0.86; H -0.47 4.19 1.87; N 5.54 1.56 2.66; H 4.93 1.99 3.36; N 7.87 1.52 0.97; H 8.21 1.14 1.87; N 3.89 6.61 1.61; H 3.74 7.29 2.36; N 6.13 8.42 0.93; H 6.23 8.36 1.95; N 0.19 1.35 1.59; H -0.49 1.23 2.35; N 2.71 1.89 0.82; H 3.01 1.67 1.79; N 2.08 3.96 2.70; H 1.71 4.25 3.60; N 2.82 9.07 0.94; H 3.29 8.87 1.84; N 1.18 6.55 0.95; H 1.29 6.47 1.98; N -0.07 9.09 1.67; H -0.82 9.33 2.32; N 4.47 4.07 0.94; H 4.81 3.89 1.91; N 7.14 4.25 1.54; H 6.79 4.94 2.22"}}], "denser_layers": "With 16 copies DFT's relaxations left no such layer: one of the slab's atoms left its site (2 starts); two copies came within bonding distance (1 start). So the last row is where the search ended, and a real layer may saturate before or after it.", "whether_the_methods_agree_on_further_copies": {"margin_eV": 0.05, "on_each_member's_sign": {"agree": 1, "disagree": 3}, "on_each_pair's_order": {"agree": 5, "disagree": 0, "too_close_to_tell": 1}}, "doubts": ["Some of these results are doubtful; see the notes after them."], "notes_on_the_results": {"doubts": ["With 9, 10, 12, 13, 14 in the cell, atoms of the slab move by up to 1.6 Å, which the listed structures don't show. So those energies include a lifting of atoms or a rebuilding of the face, which wasn't searched for itself. They can lie several eV a cell above the lowest, so no further copy's energy is listed between such a row and the next."]}, "run_times": ["a search for a fragment's layers with the learned potential PET-MAD (104 atoms): 2,344 s on 16 vCPUs (AMD EPYC).", "anneals by molecular dynamics, and relaxations with a learned potential, and not DFT, 10 runs (66 to 96 atoms): 84 to 121 s each on one shared H100.", "relaxations with a learned potential, and not DFT, 10 runs (66 to 96 atoms): 1 to 2 s each on one shared H100.", "rev-vdW-DF2 relaxation of a slab in our DFT code, 32 runs (64 to 96 atoms): 21 to 236 s each on 16 vCPUs (AMD EPYC).", "rev-vdW-DF2 single point on a slab in our DFT code, with a search for lower electronic states, 11 runs (64 to 92 atoms): 12 to 307 s each on 16 vCPUs (AMD EPYC).", "r²SCAN+rVV10 single point on a slab in our DFT code, with a search for lower electronic states, 10 runs (64 to 92 atoms): 55 to 146 s each on 16 vCPUs (AMD EPYC).", "optB88-vdW single point on a slab in our DFT code, with a search for lower electronic states, 10 runs (64 to 92 atoms): 19 to 49 s each on 16 vCPUs (AMD EPYC).", "RPBE single point on a slab in our DFT code, with a search for lower electronic states, 10 runs (64 to 92 atoms): 16 to 41 s each on 16 vCPUs (AMD EPYC).", "rev-vdW-DF2 force constants of an adsorbate by finite differences in our DFT code, 9 runs (66 to 92 atoms): 123 to 197 s each on 16 vCPUs (AMD EPYC)."]}